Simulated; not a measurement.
{"step": "Si–H + H on an anion → bare Si + H₂, in a cell of charge +1", "site": "a dangling bond on Si, backed by three O", "place": "2.6 Å into the amorphous SiO₂ from interface 1, Si(001) under SiO₂", "stack": "SiO₂ on Si(001) (model 2)", "series": ["the step X–H + H on an anion → bare X + H₂, in a cell of charge +1 (X is the site's own atom), at the dangling bonds in a stack of SiO₂ on Si(001) (model 2)"], "model": "The clean cell has 257 atoms and is 12.2 × 12.2 Å in the plane. It repeats 18 Å of Si and 12 Å of amorphous SiO₂, with no vacuum. In the plane the Si has r²SCAN's lattice constant (a = 5.444 Å). The film is one small, fully bonded network of about 2.2 g/cm³, which stands in for the glass. The channel's atoms with one, two and three bonds to O number 5, 4 and 3 at interface 1, and 3, 4 and 5 at interface 2. The cell is one of 48 networks that were annealed by switching bonds under a model of springs, with six H atoms on chosen sorts of site. The learned potential PET-MAD relaxed the lowest, and r²SCAN chose among eight for a low energy, a clean gap, a small field in the channel and a usual density. The cell was aged until 47 anneals and pushes with PET-MAD proposed nothing that r²SCAN put 0.01 eV lower. r²SCAN then relaxed its atoms and its period. A real interface has many local structures, and this is only one.", "method": "Plane-wave PAW DFT in our DFT code, with waves that fade out about a cutoff of 510 eV and end at 561, the one k-point (¼, ¼, ¼) and 0.01 eV of Gaussian smearing. A model of springs sketched routes for this step, with its possible partners and the sides from which they meet. A learned potential followed those, and proposed 4 routes. The meta-GGA r²SCAN took a single point at each one's top, and relaxed the ends of each, with all atoms free in a fixed lattice. It ran a climbing-image nudged elastic band of five inner images on 1 of them. The screened hybrid HSE06 then relaxed that route's ends and band again. The values in the double range-separated hybrid HISS are single points on HSE06's structures. A charge's periodic images are removed by this study's own solution of Komsa and Pasquarello's model for layered dielectrics. A band edge is the bulk's in the same functional, lined up by the potential in its layer. Every functional's start, top and end were solved with a search for lower electronic states. This is one step at one site of one model, and another mechanism can be lower. The energies have no vibrations, tunnelling or temperature.", "known_errors": "Against 10 measured activation energies of H₂'s reaction with dangling bonds and of the H's loss, with zero-point terms, HSE06 was 0.35 eV off on average (16% of their size). That missed our marks, but beat predicting no change between like cases. The others' mean misses were: HISS 0.36 eV (17%), r²SCAN 0.39 eV (18%). At the Si and Ge of a channel, its barriers counted from H₂ in the gas were on average 0.33 eV too low (21%), and its energies to free an H atom 0.48 eV too high (18%). Some of the measured barriers count from H₂ dissolved in the oxide, which could move that first error by 0.1 eV (6%) either way. Those are all in Si, SiGe, SiC or SiO₂, and no other material's, passivant's or step's energy was checked. This stack's HSE06 barrier for holes from Si into amorphous SiO₂, as a mean over its interfaces, is 0.73 eV (16%) under the median of 4 laboratories' measurements. This stack's HSE06 barrier for electrons from the valence edge of Si into amorphous SiO₂, as a mean over its interfaces, is 0.51 eV (12%) under the median of 2 laboratories' measurements. In 162 cases drawn at random, a wider search from another seed found a top over 0.1 eV lower in r²SCAN for 11, by up to 1.05 eV (65% of its barrier). In 124 cases, VASP's r²SCAN barrier on the same structures differed by 0.01 eV on average (0.9%). A site alone was relaxed once from the clean stack's structure, with no search for lower forms. ", "notes": ["In r²SCAN another route's start, with the reactants placed otherwise, lies 0.37 eV under this one's, so the barrier from there is that much higher."], "conventions": "The reaction energy is the end's less the start's. Each is this route's own local minimum, with the reactants or the products side by side, and their lowest form can lie well under it. Atoms keep their numbers in the clean stack, but for added ones and the site's own H, which follow those, and z runs across the layers. Each near atom is given in one periodic image, so a bond may cross the cell's edge. An IAO charge is an atom's charge in our DFT code's intrinsic atomic orbitals. This thin cell's gap is wider than the bulk's, so it can hold a carrier on atoms that it would leave in a thick layer.", "bonds_in_HSE06": {"broken": ["Si140–H258", "O204–H259"], "formed": ["H258–H259"]}, "barrier_eV": {"HSE06": 1.11, "HISS": 1.26, "r²SCAN": 0.95}, "reverse_barrier_eV": {"HSE06": 0.31, "HISS": 0.42, "r²SCAN": 0.23}, "reaction_energy_eV": {"HSE06": 0.8, "HISS": 0.84, "r²SCAN": 0.72}, "eV over the neutral dangling bond alone, H₂ in the gas and a hole at the valence edge of Si": {"start": {"HSE06": -0.95, "HISS": -1.15, "r²SCAN": -0.56}, "top": {"HSE06": 0.16, "HISS": 0.11, "r²SCAN": 0.39}, "end": {"HSE06": -0.15, "HISS": -0.31, "r²SCAN": 0.16}}, "agreement_of_the_functionals": {"spread_of_the_barrier": "0.31 eV, or 28% of HSE06's barrier", "all_give_the_reaction_energy_one_sign": true}, "paths": {"HSE06": {"distance_along_it_angstrom": [0.0, 0.66, 1.38, 2.08, 2.68, 3.26, 3.93], "uncorrected_energy_eV": [0.0, 0.06, 0.24, 0.38, 1.15, 0.95, 0.87], "lengths_angstrom": {"Si140–H258": [1.47, 1.47, 1.48, 1.49, 1.71, 1.88, 1.93], "O204–H259": [1.01, 0.99, 0.98, 1.0, 1.55, 2.16, 2.59], "H258–H259": [2.73, 2.41, 1.84, 1.46, 0.87, 0.78, 0.77]}}, "r²SCAN": {"distance_along_it_angstrom": [0.0, 0.68, 1.36, 2.04, 2.67, 3.3, 3.8], "uncorrected_energy_eV": [0.0, 0.06, 0.22, 0.34, 0.99, 0.83, 0.78], "lengths_angstrom": {"Si140–H258": [1.47, 1.47, 1.48, 1.5, 1.72, 1.89, 1.94], "O204–H259": [1.01, 0.99, 0.98, 1.0, 1.58, 2.22, 2.51], "H258–H259": [2.69, 2.38, 1.85, 1.45, 0.85, 0.77, 0.77]}}}, "hydrogen's_vibrations_in_r²SCAN": {"moving_atoms_with_all_others_held": ["H258", "H259"], "harmonic_modes_per_cm": {"start": [744, 826, 835, 1391, 2252, 2771], "top": ["143i", 483, 729, 985, 1318, 2736], "end": [223, 377, 414, 728, 901, 4030]}, "zero_point_energy_to_add_eV": {"barrier": {"H": -0.159, "D": -0.113}, "reverse_barrier": {"H": -0.026, "D": -0.018}, "reaction_energy": {"H": -0.133, "D": -0.094}}}, "rates": {"about": "Estimates as (kT/h) exp(−barrier/kT), with any zero-point term above, and with no entropy or tunnelling. They are for atoms that already lie as at that end, so the supply of a reactant isn't in them. A barrier under 0.15 eV has none, nor has a path with no top between its ends, or an end that is held or that lies over a dip. The isotope ratio is from the harmonic partition functions of the modes above. An error of 0.1 eV is a factor of 18 at 125 °C, and of 6 at 400 °C.", "forward at 125 °C": {"log10_per_second": {"HSE06": 0.9, "HISS": -1.0, "r²SCAN": 2.9}, "spread_in_decades": 3.9, "rate_over_that_with_D_for_every_moving_H": 3.7}, "forward at 400 °C": {"log10_per_second": {"HSE06": 6.0, "HISS": 4.9, "r²SCAN": 7.2}, "spread_in_decades": 2.3, "rate_over_that_with_D_for_every_moving_H": 2.2}, "reverse at 125 °C": {"log10_per_second": {"HSE06": 9.3, "HISS": 7.9, "r²SCAN": 10.3}, "spread_in_decades": 2.4, "rate_over_that_with_D_for_every_moving_H": 1.9}, "reverse at 400 °C": {"log10_per_second": {"HSE06": 11.0, "HISS": 10.2, "r²SCAN": 11.6}, "spread_in_decades": 1.4, "rate_over_that_with_D_for_every_moving_H": 1.8}}, "electrons_in_HSE06": {"gap of Si, eV": 1.13, "start": {"iao_charges": {"H258": -0.2, "H259": 0.41, "Si140": 1.58, "O204": -0.76}}, "top": {"iao_charges": {"H258": -0.12, "H259": 0.25, "Si140": 1.77, "O204": -0.87}}, "end": {"iao_charges": {"H258": 0.11, "H259": 0.08, "Si140": 1.8, "O204": -0.93}}}, "ends_in_HSE06": {"start": [{"atom": "H258", "bonds_angstrom": {"Si140": 1.47}}, {"atom": "H259", "bonds_angstrom": {"O204": 1.005}}, {"atom": "Si140", "bonds_angstrom": {"H258": 1.47, "O244": 1.604, "O224": 1.612, "O200": 1.615}, "bond_angles_degrees": [107.2, 108.5, 108.5, 109.1, 111.1, 112.5]}, {"atom": "O204", "bonds_angstrom": {"H259": 1.005, "Si176": 1.76, "Si167": 1.774}, "bond_angles_degrees": [105.4, 116.4, 138.1]}], "end": [{"atom": "H258", "bonds_angstrom": {"H259": 0.772}}, {"atom": "H259", "bonds_angstrom": {"H258": 0.772}}, {"atom": "Si140", "bonds_angstrom": {"O244": 1.556, "O224": 1.56, "O200": 1.565}, "bond_angles_degrees": [115.5, 118.8, 121.0]}, {"atom": "O204", "bonds_angstrom": {"Si167": 1.632, "Si176": 1.633}, "bond_angles_degrees": [147.6]}]}, "near_atoms_in_HSE06_angstrom": {"start": {"H259": [-0.98, -0.16, 1.68], "H258": [0.21, -0.64, -0.72], "O204": [-0.58, 0.76, 1.67], "Si140": [0.38, -0.47, -2.17], "Si167": [-1.78, 1.77, 0.83], "Si176": [1.04, 0.94, 2.33], "O194": [1.81, -0.44, 2.06], "O224": [0.15, 1.06, -2.62], "O210": [-1.14, 2.49, -0.43], "O192": [-2.84, 0.64, 0.5], "O250": [0.43, -2.54, 1.65], "O245": [-1.91, -1.52, 1.49], "O200": [1.9, -0.85, -2.55], "O244": [-0.69, -1.4, -2.93], "O230": [1.49, 2.23, 1.54], "Si150": [-3.18, -0.95, 0.6], "Si130": [1.95, -2.07, 1.88], "Si158": [-1.06, -2.73, 2.23], "O189": [2.56, 1.99, -2.2], "Si161": [1.16, 2.27, -2.93], "O182": [-2.31, 2.83, 1.88], "O186": [0.9, 1.24, 3.89], "O196": [-1.13, -2.56, 3.84], "Si146": [-1.75, -1.5, -4.16], "Si157": [2.75, -1.46, -3.8], "O209": [-1.82, -0.08, -4.9]}, "top, those over 0.1 Å from the start": {"H259": [0.0, 0.0, 0.0], "H258": [0.15, -0.6, -0.61], "O204": [-0.31, 0.82, 1.28], "Si140": [0.32, -0.39, -2.3], "Si167": [-1.67, 1.72, 0.82], "Si176": [1.08, 0.93, 2.23], "O194": [1.92, -0.43, 2.0], "O224": [0.09, 1.14, -2.57], "O210": [-1.27, 2.55, -0.5], "O245": [-2.04, -1.72, 1.42], "O200": [1.82, -0.84, -2.49], "O244": [-0.81, -1.35, -2.81], "O230": [1.79, 2.25, 1.64], "O182": [-2.17, 2.75, 1.93], "O186": [0.78, 1.15, 3.79]}, "end, those over 0.1 Å from the start": {"H259": [0.16, -0.3, -0.61], "H258": [0.15, -1.07, -0.7], "O204": [-0.43, 0.9, 1.6], "Si140": [0.36, -0.44, -2.51], "Si167": [-1.68, 1.71, 0.92], "O250": [0.42, -2.45, 1.58], "O245": [-2.05, -1.73, 1.42], "O230": [1.75, 2.25, 1.6], "Si146": [-1.84, -1.54, -4.22]}}, "run_times": ["r²SCAN relaxation in our DFT code (257 atoms): 65 s on 16 vCPUs (AMD EPYC).", "r²SCAN single point with a search for lower states in our DFT code, 5 runs (256 to 258 atoms): 109 to 348 s each on 16 vCPUs (AMD EPYC, AMD EPYC 9755, AMD EPYC 9R45).", "sketches of the reaction's routes from a model of springs: 2 s on 2 vCPUs (AMD EPYC).", "searches for saddles and their ends with a learned potential, and not DFT (258 atoms): 70 s on one shared H100.", "r²SCAN single point in our DFT code, 4 runs (258 atoms): 35 to 40 s each on 16 vCPUs (AMD EPYC).", "r²SCAN relaxation of a reaction's end in our DFT code, 9 runs (256 to 258 atoms): 78 to 648 s each on 16 vCPUs (AMD EPYC, Intel Xeon).", "r²SCAN elastic band in our DFT code (258 atoms): 2,093 s on 16 vCPUs (Intel Xeon Platinum 8488C).", "HSE06 relaxation in our DFT code (257 atoms): 22 s on one H200.", "HSE06 single point with a search for lower states in our DFT code, 2 runs (256 to 257 atoms): 31 to 37 s each on one H200.", "HSE06 relaxation of a reaction's end in our DFT code, 2 runs (258 atoms): 506 to 1,109 s each on 16 vCPUs (Intel Xeon, Intel Xeon 6975P-C).", "HSE06 elastic band in our DFT code (258 atoms): 3,173 s on 32 vCPUs (Intel Xeon).", "HSE06 single point with a search for lower states in our DFT code, 3 runs (258 atoms): 766 to 1,351 s each on 32 vCPUs (AMD EPYC 9755, Intel Xeon).", "HSE06 relaxation of a reaction's end in our DFT code (256 atoms): 21 s on one H200.", "HISS single point with a search for lower states in our DFT code, 3 runs (258 atoms): 823 to 1,253 s each on 32 vCPUs (AMD EPYC 9755, Intel Xeon).", "HISS single point with a search for lower states in our DFT code, 2 runs (256 to 257 atoms): 46 to 52 s each on one H200.", "r²SCAN displacements of hydrogen in our DFT code, 3 runs (258 atoms): 563 to 624 s each on 16 vCPUs (AMD EPYC 9755, Intel Xeon)."]}